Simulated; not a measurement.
{"subject": "Diffusion of one Ni adatom on Mo(100)", "series": ["Adatoms on Mo(100), in which the adatom changes", "Ni adatoms on metals' bcc (100) faces, in which the substrate's metal changes"], "substrate": "The cell has Mo₉₆ and one adatom, in 12.52 × 12.52 Å at 90°, and is 23.3 Å high. It was cut from the bcc crystal (a = 3.130 Å in PBEsol), and its lowest 32 atoms are held. The clean slab was relaxed in each semilocal method, also from one random shake, which found nothing lower by over 0.02 eV. No other reconstruction was tried, whatever the real face does.", "method": {"PBEsol": "Plane-wave PAW in the DFT code, with a cutoff of 420 eV (the middle of a smooth one), 3 × 3 k-points centred on Γ, Gaussian smearing of 0.15 eV extrapolated to zero, and a dipole correction. Sites and saddles were run without spin, unless a test of each found a lower magnetic state. Each site and saddle is converged to 0.03 eV/Å on DFT's own forces, and each saddle's DFT curvature along its path is negative or nearly zero, unless a doubt says otherwise. Forces had an SCF tolerance of 1e-6 eV an atom, which is looser than the default. Each energy had the default, and the program's search for lower electronic states. In a magnetic slab that search keeps the order of the slab's moments.", "r²SCAN+rVV10": "Converged in the same way at its own lattice constant (+0.4%), with a cutoff of 510 eV. Its points began at PBEsol's, and it had no search of its own for other sites or paths.", "RPBE": "Converged in the same way at its own lattice constant (+1.4%), with a cutoff of 420 eV. Its points began at PBEsol's, and it had no search of its own for other sites or paths.", "search": "The learned potential PET-OMat-S v1.0.0, corrected to this case's 64 PBEsol points, proposed the structures. From 9 unlike places it found 1 site and traced 3 paths between sites, and 3 exchanges with one surface atom, of which DFT followed the lowest if it came within about 0.6 eV of the hops. Every energy here is DFT's, but which sites a saddle joins, and the stability of each point in other directions, rest on that corrected potential.", "left_out": "The energies have no zero-point or thermal part, and no spin–orbit coupling. The cell is neutral, and the surface has no defects but those named."}, "known_errors": ["Against 87 measured barriers on flat faces, mostly of metals, r²SCAN+rVV10's median error is 26% (0.08 eV), more often too high than too low, which misses our mark of 20%. Between cases that share an adatom or a substrate and differ by over 0.1 eV, it has the right order in 169 of 186 pairs, with a mean error of 47% of the mean difference. The measurements have errors too, and those of different laboratories sometimes differ severalfold. On the 67 that all three have, the median errors are 25% in r²SCAN+rVV10, 26% in PBEsol and 19% in RPBE.", "Against 26 measured adsorption energies of metal atoms, nearly all on metals, r²SCAN+rVV10's median error is 26% (0.53 eV; always guessing the measured median gives 15%), and it binds too strongly in 21. That misses our mark of 10%.", "A harder search from other starts, begun on another potential, was made for 24 random cases of this sort. It changed none of 31 barriers by over 0.03 eV, and 2 more had a value in only one of the searches. Rearranged structures are only met by chance, and it met one over 0.1 eV below the usual search's lowest in 1 of those cases. In one its lowest site was 1.6 eV (20%) higher.", "In 15 random cases on flat metals, two more layers with a finer k-mesh and more vacuum changed barriers by a mean of 0.01 eV (2% of their mean size) and at most 0.03 eV, and adsorption energies by a mean of 0.04 eV (1% or less of their mean size) and at most 0.14 eV. In 1 case the larger cell gave no barrier. In one more the two cells' lowest sites were unlike structures, 2.8 eV apart.", "In 11 random cases on flat metals, a wider cell changed barriers by a mean of 0.01 eV (3% of their mean size) and at most 0.07 eV, and adsorption energies by a mean of 0.04 eV (1% of their mean size) and at most 0.11 eV. In one more the two cells' lowest sites were unlike structures, 1.1 eV apart."], "meanings": "An adsorption energy is from the clean slab and the free atom, and is negative where the atom binds. A barrier for hopping is the highest saddle on the lowest route that was found from the adatom's lowest site to a copy of it, less that site's energy. A structure counts as rearranged, and not as a site, if an atom of the slab has left its place, or if the adatom lies over 2 Å below where it would touch the slab from above (by covalent radii). In an exchange the adatom takes a surface atom's place, and that atom becomes the adatom. Its barrier also counts from the lowest site.", "doubts": ["Some of these results are doubtful; see the notes after them."], "energies_eV": {"barrier for hopping, in the easiest direction": {"PBEsol": 1.083, "r²SCAN+rVV10": 1.137, "RPBE": 1.048}, "barrier for exchange with a surface atom": {"PBEsol": 1.076, "r²SCAN+rVV10": 1.184, "RPBE": 1.045}, "adsorption energy": {"PBEsol": -5.663, "r²SCAN+rVV10": -4.861, "RPBE": -4.363}}, "agreement_between_methods": ["The barrier for hopping spans 0.089 eV among these 3 methods, or 8% of their mean size.", "The adsorption energy spans 1.300 eV among these 3 methods, or 26% of their mean size.", "Of the easiest hop and exchange, the easiest hop is lower in r²SCAN+rVV10, while the two lie within 0.02 eV in PBEsol and RPBE.", "They agree on the sign of each energy that more than one of them gives."], "rates_per_second": {"about": "At 25, 100, 250 and 400 °C, for crossing one copy of that saddle from the site that its barrier counts from, by transition-state theory with no tunnelling or recrossing. Every method takes PBEsol's prefactors, which treat the adatom alone, on a held slab, as a quantum harmonic oscillator. The prefactors haven't been checked against measurements, and an error of 0.1 eV in a barrier changes a rate 49-fold at 25 °C and 5.6-fold at 400 °C.", "hopping, in the easiest direction": {"prefactor": "3.7e12, 3.7e12, 3.7e12, 3.7e12 (from vibrations of 4.1, 4.2 and 6.0 THz at the site, and 4.4 and 6.5 THz across the saddle)", "PBEsol": "1.8e-6, 8.7e-3, 1.4e2, 2.9e4", "r²SCAN+rVV10": "2.2e-7, 1.6e-3, 4.1e1, 1.1e4", "RPBE": "7.2e-6, 2.6e-2, 3.0e2, 5.3e4", "fastest_over_slowest": "32, 16, 7.2, 4.6"}, "exchange with a surface atom": {"prefactor": "3.7e12, 3.7e12, 3.7e12, 3.7e12 (assumed to be that for hopping in the easiest direction, so these rates may be tenfold off or more)", "PBEsol": "2.4e-6, 1.1e-2, 1.6e2, 3.2e4", "r²SCAN+rVV10": "3.6e-8, 3.8e-4, 1.4e1, 5.0e3", "RPBE": "8.1e-6, 2.8e-2, 3.2e2, 5.5e4", "fastest_over_slowest": "2.2e2, 75, 22, 11"}}, "routes_in_PBEsol": {"barrier for hopping, in the easiest direction": "Routes of this height span the whole plane. On the corrected potential one of them has 2 moves, of 3.3 and 3.3 Å, and advances by (3.1, -3.1) Å.", "barrier for exchange with a surface atom": "On the corrected potential the Mo atom that is pushed out ends 4.6 Å from where the adatom was."}, "sites_and_saddles_in_PBEsol": {"lowest site": {"place": "a fourfold hollow", "nearest_neighbours_A": "1 Mo at 2.46, 1 Mo at 2.50, 2 Mo at 2.51, 1 Mo at 2.55", "height_over_the_clean_slab's_outermost_atom_A": 1.01, "most_displaced_atom_of_the_slab": "Mo, by 0.22 Å", "adatom's_Bader_charge_e": -0.61, "adatom's_Hirshfeld_moment_muB": 0.0, "change_in_the_work_function_eV": 0.12, "atoms_around_the_adatom_A": "Ni 0.00 0.00 0.00; Mo -0.09 -0.09 -2.46; Mo 1.63 1.64 -0.96; Mo -1.71 1.54 -1.00; Mo 1.54 -1.71 -1.00; Mo -1.66 -1.66 -1.00; Mo 3.03 -0.10 -2.44; Mo -0.10 3.03 -2.44; Mo -0.08 -3.19 -2.39; Mo -3.19 -0.08 -2.39"}, "saddle of the hop": {"energy_over_the_lowest_site_eV": 1.083, "nearest_neighbours_A": "2 Mo at 2.33, 1 Mo at 2.64, 1 Mo at 2.65", "height_over_the_clean_slab's_outermost_atom_A": 0.81, "most_displaced_atom_of_the_slab": "Mo, by 0.82 Å", "adatom's_Bader_charge_e": -0.47, "adatom's_Hirshfeld_moment_muB": 0.0, "change_in_the_work_function_eV": 0.08, "adatom's_rough_share_of_the_motion_along_the_path": 0.87, "atoms_around_the_adatom_A": "Ni 0.00 0.00 0.00; Mo 2.22 0.00 -0.71; Mo -2.22 0.00 -0.71; Mo 0.00 1.52 -2.16; Mo 0.00 -1.53 -2.16; Mo -1.48 2.97 -0.81; Mo 1.47 2.99 -0.81; Mo 1.48 -2.99 -0.81; Mo -1.49 -2.99 -0.81; Mo 1.58 0.00 -3.80; Mo -1.58 0.00 -3.80"}, "saddle of the exchange": {"energy_over_the_lowest_site_eV": 1.076, "nearest_neighbours_A": "1 Mo at 2.37, 1 Mo at 2.38, 2 Mo at 2.61", "height_over_the_clean_slab's_outermost_atom_A": 0.47, "most_displaced_atom_of_the_slab": "Mo, by 1.72 Å, with its neighbours 1 Mo at 2.35, 1 Ni at 2.38, 2 Mo at 2.58 Å", "adatom's_Bader_charge_e": -0.48, "adatom's_Hirshfeld_moment_muB": 0.0, "change_in_the_work_function_eV": 0.05, "adatom's_rough_share_of_the_motion_along_the_path": 0.53, "atoms_around_the_adatom_A": "Ni 0.00 0.00 0.00; Mo 0.94 0.94 -1.96; Mo -1.67 -1.68 0.15; Mo 2.46 -0.72 -0.49; Mo -0.71 2.47 -0.49; Mo -2.20 0.82 -1.80; Mo 0.83 -2.20 -1.80; Mo 2.40 2.40 -0.50; Mo -0.68 -0.69 -3.47; Mo -2.32 -2.32 -2.02; Mo -3.94 -0.57 -0.40; Mo -0.57 -3.95 -0.40"}, "end of the exchange": {"nearest_neighbours_A": "1 Mo at 2.54, 2 Mo at 2.59, 1 Mo at 2.62, 1 Mo at 2.69, 1 Mo at 2.86, 2 Mo at 2.96", "height_over_the_clean_slab's_outermost_atom_A": -0.13, "most_displaced_atom_of_the_slab": "Mo, by 2.85 Å, with its neighbours 1 Mo at 2.43, 1 Mo at 2.44, 1 Mo at 2.45, 1 Ni at 2.69, 1 Mo at 2.86 Å", "place": "in the place of the atom that it pushed out", "adatom's_Bader_charge_e": -0.44, "adatom's_Hirshfeld_moment_muB": 0.0, "change_in_the_work_function_eV": -0.25, "atoms_around_the_adatom_A": "Ni 0.00 0.00 0.00; Mo -1.51 -1.51 -1.38; Mo -1.52 1.65 -1.29; Mo 1.65 -1.52 -1.29; Mo 1.63 1.63 -1.25; Mo -1.58 -1.59 1.48; Mo 0.06 0.06 -2.86; Mo -2.95 -0.06 0.15; Mo -0.06 -2.96 0.15; Mo 3.06 0.04 0.09; Mo 0.04 3.06 0.09"}}, "clean_surface": {"work_function_eV": {"PBEsol": 4.1, "r²SCAN+rVV10": 4.1, "RPBE": 3.81}, "top_layer's_d_band_centre_from_the_Fermi_level_eV": {"PBEsol": {"Mo": -0.02}}, "largest_Hirshfeld_moment_of_an_atom_muB": {"PBEsol": 0.0, "r²SCAN+rVV10": 0.7, "RPBE": 0.0}}, "free_atom": {"moment_muB": {"PBEsol": 2.0, "r²SCAN+rVV10": 2.0, "RPBE": 2.0}}, "notes_on_the_results": {"doubts": ["At the saddle of the exchange an atom far from the adatom has moved by 0.4 Å, so its energy probably depends on the cell's size.", "The clean slab is magnetic in r²SCAN+rVV10 (up to 0.70 μB on an atom), but not in PBEsol and RPBE. That magnetism may be an error of the functional, which its values then carry."]}, "run_times": ["r²SCAN+rVV10 relaxation of a bulk metal in the DFT code (1 atoms): 9 s on 8 vCPUs (AMD EPYC).", "r²SCAN+rVV10 relaxation of a clean slab (96 atoms): 3,451 s on 16 vCPUs (AMD EPYC).", "PBEsol relaxation of a bulk metal in the DFT code (1 atoms): 7 s on 8 vCPUs (AMD EPYC).", "PBEsol relaxation of a clean slab, 2 runs (96 atoms): 278 to 531 s each on 16 vCPUs (AMD EPYC).", "search for sites and paths on the learned potential PET-OMat-S v1.0.0 (97 atoms): 159 s on 8 vCPUs (Intel Xeon).", "PBEsol single points that steer the search in the DFT code, 8 runs (97 atoms): 85 to 475 s each on 16 vCPUs (AMD EPYC, AMD EPYC 9755, Intel Xeon, Intel Xeon 6975P-C).", "search for sites and paths on the learned potential PET-OMat-S v1.0.0, corrected to the DFT points so far, 4 runs (97 atoms): 399 to 721 s each on 8 vCPUs (AMD EPYC).", "PBEsol points that settle a minimum, and its search for lower states, in the DFT code, 3 runs (97 atoms): 704 to 811 s each on 16 vCPUs (AMD EPYC, Intel Xeon).", "PBEsol points that settle a saddle, and its search for lower states, in the DFT code, 4 runs (97 atoms): 821 to 3,324 s each on 16 vCPUs (Intel Xeon).", "PBEsol single point of a clean slab, with the search for lower states, in the DFT code (96 atoms): 424 s on 16 vCPUs (AMD EPYC).", "PBEsol states of a free atom in the DFT code (1 atoms): 58 s on 8 vCPUs (AMD EPYC).", "PBEsol single points for the adatom's vibrations in the DFT code, 3 runs (97 atoms): 229 to 459 s each on 16 vCPUs (AMD EPYC, Intel Xeon).", "r²SCAN+rVV10 single point of a clean slab, with the search for lower states, in the DFT code (96 atoms): 3,550 s on 16 vCPUs (Intel Xeon).", "r²SCAN+rVV10 states of a free atom in the DFT code (1 atoms): 150 s on 8 vCPUs (AMD EPYC).", "r²SCAN+rVV10 points that settle a minimum, and its search for lower states, in the DFT code (97 atoms): 2,666 s on 32 vCPUs (AMD EPYC).", "r²SCAN+rVV10 points that settle a saddle, and its search for lower states, in the DFT code, 3 runs (97 atoms): 5,071 to 16,132 s each on 32 vCPUs (AMD EPYC, Intel Xeon).", "RPBE relaxation of a bulk metal in the DFT code (1 atoms): 7 s on 8 vCPUs (AMD EPYC).", "RPBE relaxation of a clean slab, 2 runs (96 atoms): 254 to 824 s each on 16 vCPUs (AMD EPYC).", "RPBE single point of a clean slab, with the search for lower states, in the DFT code (96 atoms): 613 s on 16 vCPUs (AMD EPYC).", "RPBE states of a free atom in the DFT code (1 atoms): 18 s on 8 vCPUs (AMD EPYC).", "RPBE points that settle a minimum, and its search for lower states, in the DFT code (97 atoms): 1,147 s on 16 vCPUs (AMD EPYC).", "RPBE points that settle a saddle, and its search for lower states, in the DFT code, 3 runs (97 atoms): 885 to 3,653 s each on 16 vCPUs (AMD EPYC, Intel Xeon)."]}